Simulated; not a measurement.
{"subject": "GaP with S on 3.12% of the P sites (7.7×10²⁰ cm⁻³)", "series": ["Dopants on 3.12% of the P sites of GaP (7.7×10²⁰ cm⁻³)", "S on P in GaP"], "host": {"name": "GaP", "space_group": "F-43m", "conventional_vectors_ang": {"a": [5.452, 0.0, 0.0], "b": [0.0, 5.452, 0.0], "c": [0.0, 0.0, 5.452]}, "about": "Its lattice was relaxed beforehand in our DFT code, with r²SCAN.", "conduction_edge_at": "0.86 of the way from Γ to X", "valence_edge_at": "Γ"}, "cell": {"about": "One neutral dopant in a periodic cell with the undoped lattice, so the dopants form an ordered array, all of them substitutional, with no pairs, clusters or compensating defects. It doesn't show whether so much can be dissolved, or how much of it would be active in a real sample. In particular, one neutral dopant can't form a negative DX centre by taking another's electron.", "formula": "Ga32P31S", "nearest_dopants_apart_ang": 10.9, "vectors_ang": [[10.904, 0.0, 0.0], [0.0, 10.904, 0.0], [0.0, 0.0, 10.904]]}, "structure": {"method": "r²SCAN in VASP 6.6.1 (our patched build), on a k-mesh of 3×3×3, through Γ, with our own optimiser. PBEsol first relaxed 6 starts with no symmetry in a cell of 64 atoms: the dopant on its site, with its neighbours moved out or in, with a bond broken in either of two ways, and shaken. r²SCAN then relaxed the lowest few there, each with the symmetry that it nearly had, and the best once more with no symmetry and a bond stretched. A form with less symmetry is taken only if it's lower by about 0.03 eV. In r²SCAN, a dopant whose valence differs from the replaced atom's began with a moment, and unless one is given lost it, or was lower without it. A hybrid's own relaxation, which wasn't run, might trap a carrier that this leaves free.", "site": "P site, beside 4 Ga", "point_group": "-43m", "keeps_the_site's_symmetry": true, "dopant's_move_ang": 0.0, "bonds_ang": ["Ga 2.449", "Ga 2.449", "Ga 2.449", "Ga 2.449"], "the_replaced_atom's_bonds_ang": ["Ga 2.361", "Ga 2.361", "Ga 2.361", "Ga 2.361"], "atoms_near_the_dopant_ang": ["S 0.000 0.000 0.000", "Ga 1.414 1.414 -1.414", "Ga 1.414 -1.414 1.414", "Ga -1.414 1.414 1.414", "Ga -1.414 -1.414 -1.414", "P 0.016 2.727 2.727", "P -0.016 2.727 -2.727", "P -0.016 -2.727 2.727", "P 0.016 -2.727 -2.727", "P 2.727 0.016 2.727", "P 2.727 -0.016 -2.727", "P 2.727 2.727 0.016", "P 2.727 -2.727 -0.016", "P -2.727 -0.016 2.727", "P -2.727 0.016 -2.727", "P -2.727 2.727 -0.016", "P -2.727 -2.727 0.016"]}, "lattice_strain": {"method": "r²SCAN in VASP 6.6.1 (our patched build): the doped cell's stress, less the undoped cell's and corrected for the plane waves' cutoff and the forces left on its atoms, over the host's stiffness. This is the strain that would free the cell, to first order, averaged over the dopant's orientations. It includes the free carriers' own effect. The bands below are at the undoped lattice, and the gap's further change is the undoped host's under this strain, in r²SCAN.", "known_error": "Against measured lattices, for 17 dopants in Si, Ge, diamond, GaAs, GaSb and two oxides, the median error in the strain over the dopants' density was 0.25 Å³, or 9%, with every sign right, which passed our check. In those oxides, Nb's in SrTiO₃ was 1% too large, and Sn's in In₂O₃ 37% too small. It has no layered host. ", "mean_linear_strain_percent": 0.008, "linear_strain_over_the_dopants'_density_ang3": 0.1, "gap's_further_change_eV": 0.0}, "bands": {"method": "Each method is a self-consistent run in VASP 6.6.1 (our patched build) on the structure above, with a Gaussian smearing of 0.08 eV and no spin–orbit coupling. Our own script unfolds its orbitals by projecting them on the host's Bloch states. A doped cell's band edge is where most of the weight of the host's edge state has gone, so the dopant's own states may lie in the gap beyond it. Where the dopant splits degenerate states, an edge or valley is the mean of those that fold onto one k-point of the cell. Changes are from the same cell with no dopant, and an edge's own shift is against the mean potential at the cores of the host's atoms beyond the dopant's neighbours. A share on an atom is that of the weight within all the atoms' spheres. Carriers count as free where over half of their orbital (or 35%, if that gives a whole number of them) lies on the host's few states nearest the edge, or nearly all on its nearest dozen, and the edge itself holds some. Two filled orbitals that share one such state evenly count as one. The plane waves reach 430 eV, with the PAW files Ga_d_GW, P_GW and S_GW. The undoped host's Fermi surface for that many carriers comes from fine k-meshes of its primitive cell, in the same method, at 0 K, and gives the rigid bands' values. The unfolded band's shift and slope at 4 pairs of k-points then give the values with the dopant, and those with the same carriers in a uniform background in its place. Those points lie away from the array's Bragg planes, on HSE06's surface for the nearest of 0.5, 1, 2 or 3 carriers in the cell. An ordered array also slows an orbital just by mixing in the host's states that it folds nearby, as a random alloy wouldn't. So the slope is divided by that which the same mixture of up to 14 of the nearest would have in the rigid bands. The Fermi level and the edges keep the array's repulsion between those states, except among nearly level ones, whose mean is taken. The optical mass is ne²/ε₀ωp², with ωp unscreened, so a measured plasma edge lies lower by about √ε∞. It has no enhancement by phonons. None of these functionals has the carriers' dynamical screening, which narrows a real doped crystal's gap, and only the hybrid has part of their exchange.", "known_error": "The masses missed our check against measured plasma energies: for 10 pairs of host and dopant, HSE06's median error was 32%, and the meta-GGAs' 19 to 34%. In HSE06, Mo in In₂O₃ got no mass, and counts as a miss. P in Ge was within 1%, Sn in In₂O₃ about 10% too light, C in GaAs 45% too heavy, and Nb in SrTiO₃ 65% too light. Two labs' masses for Al in ZnO themselves differ by a factor of 1.8. The rise of the absorption edge, or of the Fermi level over the valence edge, missed our check: for 10 donors in oxides and GaN, HSE06's was always above the measured one, by a median of 0.24 eV, or 82%, and the meta-GGAs' by 0.23 to 0.29 eV. It had the right order in 39 of the 41 pairs of one lab's samples that differ by over 0.05 eV. The gap's narrowing by carriers missed our check: for Si in β-Ga₂O₃ and Zn in GaAs, HSE06 gave only about 12% of that inferred from measurements, and the meta-GGAs about 5%. In our tests on F in ZnO and Al in Si, a cutoff of 620 eV with finer grids moved the meta-GGAs' change of gap, Fermi level and mass by at most 1%. For Al in 54 atoms of Si, a finer k-mesh moved HSE06's by 3%, 1% and under 1%. The array's shape matters. For 147 dopants in two shapes of cell, scaled to one concentration, r²SCAN's change of gap differed by a median of 0.012 eV (28% of it), and for one in ten by over 0.04 eV, or more than its own size. Between two shapes of cell, for 120 donors and acceptors in r²SCAN, the dopant's effect on the Fermi level differed by a median of 0.006 eV (2% of its depth), and for one in ten by over 0.04 eV (9%). Its effect on the mass differed by under 4% of the mass for nine in ten. ", "HSE06, a screened hybrid": {"k_mesh": "2×2×2, shifted off Γ", "spin": "It was run without spin.", "outcome": "Each dopant gives 1 free electron to the host's conduction band, or 7.7×10²⁰ cm⁻³.", "undoped_gap_eV": 2.262, "gap_change_eV": -0.017, "conduction_edge": {"shift_eV": -0.085, "weight_kept_percent": 83, "on_the_dopant_percent": 4.5, "split_between": [{"shift_eV": -0.085, "weight_percent": 82}, {"shift_eV": 0.205, "weight_percent": 13}]}, "valence_edge": {"shift_eV": -0.068, "weight_kept_percent": 98, "on_the_dopant_percent": 1.4}, "next_valleys": [{"band": "conduction", "at": "L", "from_the_edge_when_undoped_eV": 0.24, "change_eV": 0.047}, {"band": "conduction", "at": "Γ", "from_the_edge_when_undoped_eV": 0.508, "change_eV": 0.0}], "free_electrons": {"with_the_dopant": {"fermi_level_above_the_conduction_edge_eV": 0.241, "fermi_level_above_the_valence_edge_eV": 2.486, "optical_mass_in_electron_masses": 0.408, "unscreened_plasma_energy_eV": 1.61}, "undoped_in_a_uniform_background": {"gap_change_eV": -0.03, "fermi_level_above_the_conduction_edge_eV": 0.232, "optical_mass_in_electron_masses": 0.415, "unscreened_plasma_energy_eV": 1.6}, "undoped_with_rigid_bands": {"fermi_level_above_the_conduction_edge_eV": 0.228, "optical_mass_in_electron_masses": 0.418, "unscreened_plasma_energy_eV": 1.59, "states_at_the_fermi_level_per_eV_cm3": 5.3e+21}}, "band_at_the_fermi_surface": {"slope_over_the_undoped_band's": 1.02, "at_each_pair_of_k_points": [1.16, 1.0, 1.0, 1.0], "with_only_the_seven_nearest_put_down_to_the_array": 1.01, "with_the_array's_own_slowing": 0.84, "weight_kept_percent": 76, "on_the_dopant_percent": 3.9, "mostly_in_its_shell": "s", "on_the_replaced_atom_when_undoped_percent": 1.2}}, "r²SCAN, a meta-GGA": {"k_mesh": "6×6×6, shifted off Γ", "spin": "It was run without spin.", "outcome": "Each dopant gives 1 free electron to the host's conduction band, or 7.7×10²⁰ cm⁻³.", "undoped_gap_eV": 1.85, "gap_change_eV": 0.005, "conduction_edge": {"shift_eV": -0.064, "weight_kept_percent": 86, "on_the_dopant_percent": 4.1}, "valence_edge": {"shift_eV": -0.069, "weight_kept_percent": 98, "on_the_dopant_percent": 1.4}, "next_valleys": [{"band": "conduction", "at": "L", "from_the_edge_when_undoped_eV": 0.184, "change_eV": 0.035}, {"band": "conduction", "at": "Γ", "from_the_edge_when_undoped_eV": 0.486, "change_eV": -0.016}], "free_electrons": {"with_the_dopant": {"fermi_level_above_the_conduction_edge_eV": 0.221, "fermi_level_above_the_valence_edge_eV": 2.076, "optical_mass_in_electron_masses": 0.421, "unscreened_plasma_energy_eV": 1.59}, "undoped_in_a_uniform_background": {"gap_change_eV": -0.009, "fermi_level_above_the_conduction_edge_eV": 0.216, "optical_mass_in_electron_masses": 0.417, "unscreened_plasma_energy_eV": 1.6}, "undoped_with_rigid_bands": {"fermi_level_above_the_conduction_edge_eV": 0.215, "optical_mass_in_electron_masses": 0.417, "unscreened_plasma_energy_eV": 1.6, "states_at_the_fermi_level_per_eV_cm3": 6.6e+21}, "rigid_bands'_change_with_spin_orbit_coupling": {"fermi_level's_depth_eV": 0.0, "optical_mass_percent": 0}}, "band_at_the_fermi_surface": {"slope_over_the_undoped_band's": 0.99, "at_each_pair_of_k_points": [1.05, 0.97, 0.98, 0.98], "with_only_the_seven_nearest_put_down_to_the_array": 0.98, "with_the_array's_own_slowing": 0.85, "weight_kept_percent": 81, "on_the_dopant_percent": 3.7, "mostly_in_its_shell": "s", "on_the_replaced_atom_when_undoped_percent": 1.2}}, "TASK, a meta-GGA made for band gaps": {"k_mesh": "6×6×6, shifted off Γ", "spin": "It was run without spin.", "outcome": "Each dopant gives 1 free electron to the host's conduction band, or 7.7×10²⁰ cm⁻³.", "undoped_gap_eV": 2.371, "gap_change_eV": 0.002, "conduction_edge": {"shift_eV": -0.069, "weight_kept_percent": 90, "on_the_dopant_percent": 3.5}, "valence_edge": {"shift_eV": -0.07, "weight_kept_percent": 98, "on_the_dopant_percent": 1.3}, "next_valleys": [{"band": "conduction", "at": "L", "from_the_edge_when_undoped_eV": 0.232, "change_eV": 0.039}, {"band": "conduction", "at": "Γ", "from_the_edge_when_undoped_eV": 0.797, "change_eV": -0.041}], "free_electrons": {"with_the_dopant": {"fermi_level_above_the_conduction_edge_eV": 0.23, "fermi_level_above_the_valence_edge_eV": 2.602, "optical_mass_in_electron_masses": 0.408, "unscreened_plasma_energy_eV": 1.62}, "undoped_in_a_uniform_background": {"gap_change_eV": -0.023, "fermi_level_above_the_conduction_edge_eV": 0.225, "optical_mass_in_electron_masses": 0.4, "unscreened_plasma_energy_eV": 1.63}, "undoped_with_rigid_bands": {"fermi_level_above_the_conduction_edge_eV": 0.22, "optical_mass_in_electron_masses": 0.399, "unscreened_plasma_energy_eV": 1.63, "states_at_the_fermi_level_per_eV_cm3": 6.2e+21}}, "band_at_the_fermi_surface": {"slope_over_the_undoped_band's": 0.98, "at_each_pair_of_k_points": [1.04, 0.96, 0.97, 0.98], "with_only_the_seven_nearest_put_down_to_the_array": 0.97, "with_the_array's_own_slowing": 0.89, "weight_kept_percent": 86, "on_the_dopant_percent": 3.3, "mostly_in_its_shell": "s", "on_the_replaced_atom_when_undoped_percent": 1.2}}, "LAK, a meta-GGA made for gaps and bonding": {"k_mesh": "6×6×6, shifted off Γ", "spin": "It was run without spin.", "outcome": "Each dopant gives 1 free electron to the host's conduction band, or 7.7×10²⁰ cm⁻³.", "undoped_gap_eV": 2.245, "gap_change_eV": 0.009, "conduction_edge": {"shift_eV": -0.061, "weight_kept_percent": 87, "on_the_dopant_percent": 4.0, "split_between": [{"shift_eV": -0.061, "weight_percent": 87}, {"shift_eV": 0.246, "weight_percent": 8}]}, "valence_edge": {"shift_eV": -0.07, "weight_kept_percent": 98, "on_the_dopant_percent": 1.3}, "next_valleys": [{"band": "conduction", "at": "L", "from_the_edge_when_undoped_eV": 0.23, "change_eV": 0.029}, {"band": "conduction", "at": "Γ", "from_the_edge_when_undoped_eV": 0.665, "change_eV": -0.034}], "free_electrons": {"with_the_dopant": {"fermi_level_above_the_conduction_edge_eV": 0.216, "fermi_level_above_the_valence_edge_eV": 2.471, "optical_mass_in_electron_masses": 0.449, "unscreened_plasma_energy_eV": 1.54}, "undoped_in_a_uniform_background": {"gap_change_eV": 0.0, "fermi_level_above_the_conduction_edge_eV": 0.211, "optical_mass_in_electron_masses": 0.441, "unscreened_plasma_energy_eV": 1.55}, "undoped_with_rigid_bands": {"fermi_level_above_the_conduction_edge_eV": 0.212, "optical_mass_in_electron_masses": 0.44, "unscreened_plasma_energy_eV": 1.55, "states_at_the_fermi_level_per_eV_cm3": 5.9e+21}}, "band_at_the_fermi_surface": {"slope_over_the_undoped_band's": 0.98, "at_each_pair_of_k_points": [1.04, 0.96, 0.97, 0.97], "with_only_the_seven_nearest_put_down_to_the_array": 0.97, "with_the_array's_own_slowing": 0.85, "weight_kept_percent": 82, "on_the_dopant_percent": 3.7, "mostly_in_its_shell": "s", "on_the_replaced_atom_when_undoped_percent": 1.2}}, "agreement": "The methods agree on the number of free carriers. At the undoped lattice the gap narrows in HSE06, and changes by no more than 0.01 eV in r²SCAN, TASK and LAK. Against the rigid bands', the optical mass changes by no more than 8% in HSE06, r²SCAN, TASK and LAK."}, "run_times": ["PBEsol relaxation of a doped cell in VASP, 6 runs (64 atoms): 171 to 383 s each on 8 vCPUs (AMD EPYC, Intel Xeon).", "r²SCAN relaxation of a doped cell in VASP, 2 runs (64 atoms): 741 to 3,406 s each on 32 vCPUs (AMD EPYC, Intel Xeon).", "r²SCAN bands of the doped cell in VASP (64 atoms): 889 s on 32 vCPUs (AMD EPYC).", "r²SCAN stress of the doped cell in VASP (64 atoms): 790 s on 32 vCPUs (AMD EPYC).", "r²SCAN stress of the undoped cell in VASP (64 atoms): 1,033 s on 32 vCPUs (Intel Xeon).", "r²SCAN bands of the undoped cell in VASP (64 atoms): 984 s on 32 vCPUs (AMD EPYC).", "r²SCAN bands of the undoped cell with carriers in a uniform background in VASP (64 atoms): 1,163 s on 32 vCPUs (AMD EPYC).", "TASK bands of the doped cell in VASP (64 atoms): 1,203 s on 32 vCPUs (Intel Xeon).", "TASK bands of the undoped cell in VASP (64 atoms): 3,994 s on 32 vCPUs (AMD EPYC).", "TASK bands of the undoped cell with carriers in a uniform background in VASP (64 atoms): 3,231 s on 32 vCPUs (AMD EPYC).", "LAK bands of the doped cell in VASP (64 atoms): 1,113 s on 32 vCPUs (AMD EPYC).", "LAK bands of the undoped cell in VASP (64 atoms): 972 s on 32 vCPUs (AMD EPYC).", "LAK bands of the undoped cell with carriers in a uniform background in VASP (64 atoms): 1,326 s on 32 vCPUs (Intel Xeon).", "HSE06 bands of the doped cell in VASP (64 atoms): 6,483 s on 32 vCPUs (Intel Xeon).", "HSE06 bands of the undoped cell in VASP (64 atoms): 5,835 s on 32 vCPUs (AMD EPYC).", "HSE06 bands of the undoped cell with carriers in a uniform background in VASP (64 atoms): 5,178 s on 32 vCPUs (AMD EPYC)."]}